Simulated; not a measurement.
{"formula": "MgAl2O4", "space_group": "P3m1", "property": "band gap", "method": {"name": "HSE06, without phonons or spin–orbit coupling, but for the values that name the coupling", "program": "dft"}, "values": {"band_gap_eV": 6.49, "gap_type": "direct", "valence_top_at": "Γ", "conduction_bottom_at": "Γ", "least_direct_gap_eV": 6.49, "band_gap_with_spin_orbit_eV": 6.48}, "structure": {"cell": {"a": 5.704, "c": 14.024}, "sites": [["Mg", "1a", 0, 0, 0], ["Mg", "1a", 0, 0, 0.2421], ["Mg", "1a", 0, 0, 0.6205], ["Mg", "1b", "1/3", "2/3", 0.2851], ["Mg", "1b", "1/3", "2/3", 0.9123], ["Mg", "1c", "2/3", "1/3", 0.5771], ["Al", "1b", "1/3", "2/3", 0.6653], ["Al", "1c", "2/3", "1/3", 0.335], ["Al", "1c", "2/3", "1/3", 0.9574], ["Al", "3d", 0.1622, 0.8378, 0.4554], ["Al", "3d", 0.4972, 0.5028, 0.1214], ["Al", "3d", 0.8309, 0.1691, 0.79], ["O", "1a", 0, 0, 0.3816], ["O", "1a", 0, 0, 0.8552], ["O", "1b", "1/3", "2/3", 0.0482], ["O", "1b", "1/3", "2/3", 0.5334], ["O", "1c", "2/3", "1/3", 0.2042], ["O", "1c", "2/3", "1/3", 0.7179], ["O", "3d", 0.1634, 0.8366, 0.7129], ["O", "3d", 0.1794, 0.8206, 0.1922], ["O", "3d", 0.4932, 0.5068, 0.3796], ["O", "3d", 0.5191, 0.4809, 0.8681], ["O", "3d", 0.813, 0.187, 0.0434], ["O", "3d", 0.847, 0.153, 0.5282]], "relaxed_in": "r²SCAN", "starting_structure": "a calculated one from the Materials Project"}, "ground_state": {"method": "r²SCAN", "program": "dft", "energy_above_hull_meV_per_atom": 25, "band_gap_eV": 5.49, "magnetic_order": "none"}, "notes_on_the_results": {"notes": ["The gap with spin–orbit coupling is HSE06's, less the 0.01 eV that the coupling takes from the gap in r²SCAN on this structure.", "The remaining notes are on the crystal's structure and ground state.", "The crystal lies 25 meV per atom above another structure of this formula, a measured one (COD 9005807) in space group Fd-3m."], "on_the_method": {"known_error": "In our tests on 19 crystals other than halides to which it gave over 6 eV, HSE06 missed the measured gap, mostly an edge of absorption, by 0.65 eV on average, and was usually too narrow."}}, "run_times": {"this_property": ["HSE06 single point with band energies (42 atoms, 36 k-points, bands at 3 k-points): 81 s on 16 vCPUs (AMD EPYC).", "r²SCAN+SOC single point with band energies (42 atoms, 36 k-points, with a search for the band edges over many further k-points): 79 s on 16 vCPUs (AMD EPYC).", "Together these used 43 vCPU-minutes.", "Of these, the runs added for a study of the band edges with spin–orbit coupling (methods run: r²SCAN+SOC) used 21 vCPU-minutes.", "A calculation may also rest on runs that weren't added for it."]}}